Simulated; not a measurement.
{"formula": "Ba2MgZn4Ge3", "space_group": "P-4m2", "property": "optical response and colour of a metal", "method": {"name": "r²SCAN", "program": "dft", "known_error": "In our tests on 21 metals, its reflectance near 633 nm missed the measured one by 4 percentage points in the median, but by 19 to 28 in copper, TiN and AuAl₂, and in an earlier test by 38 in VN."}, "notes": ["The spectrum is that of independent particles, without local fields or spin–orbit coupling. The free electrons' damping isn't calculated, but taken as 0.1 eV. The transitions between bands are smeared by 0.1 eV, and their lifetimes, which would smooth peaks and dips, are left out.", "A reflectance is a flat surface's at normal incidence, and the colour is that of its mirror reflection in daylight. They and ε are means over polarisations. The film is free-standing and has that mean ε, and the sunlight is AM1.5G. The sphere is far smaller than the wavelength, and a value for a range is a mean over photon energy.", "The lowest plasmon is taken as the first energy at which ε₁ rises through zero with an ε₂ under 2, or under 5 if that zero is sharp. The strongest peak of energy loss can lie far higher. Over 8 eV ε₁ often grazes zero, so the plasmon can be many eV wide, and another zero could have counted. Its energy hasn't been tested against measurement."], "values": {"unscreened_plasma_energy_of_free_electrons_eV": 3.29, "least_unscreened_plasma_energy_over_polarisations_eV": 1.94, "polarisation_of_plasmon_and_onset": "across c", "lowest_plasmon_eV": 12.05, "interband_onset_eV": null, "reflectance_percent": {"450 nm": 51, "550 nm": 52, "633 nm": 51, "650 nm": 52}, "permittivity_at_633_nm": {"ε1": 4.4, "ε2": 20}, "interband_ε2": {"0.5 eV": 29, "0.75 eV": 19, "1 eV": 16, "1.25 eV": 17, "1.5 eV": 21, "2 eV": 20, "3 eV": 18, "5 eV": 5.8}, "colour_CIELAB": {"L*": 77, "a*": -1, "b*": 0, "C*": 1}, "sunlight_absorbed_by_an_opaque_piece_percent": 47, "daylight_through_a_10_nm_film_percent": 22, "width_of_hyperbolic_range_eV": 0.0, "absorption_of_a_small_sphere_in_water_um2_per_um3": {"400 to 700 nm": 12, "700 to 1350 nm": 5.3}, "mean_interband_ε2_from_800_to_2500_nm": 19}, "structure": {"cell": {"a": 4.464, "c": 11.136}, "sites": [["Ba", "2g", 0, 0.5, 0.2656], ["Mg", "1a", 0, 0, 0], ["Zn", "1c", 0.5, 0.5, 0.5], ["Zn", "1d", 0, 0, 0.5], ["Zn", "2g", 0, 0.5, 0.8596], ["Ge", "1b", 0.5, 0.5, 0], ["Ge", "2g", 0, 0.5, 0.6261]], "relaxed_in": "r²SCAN", "starting_structure": "a calculated one from the Alexandria database"}, "ground_state": {"method": "r²SCAN", "program": "dft", "energy_above_hull_meV_per_atom": 62, "magnetic_order": "none"}, "notes_on_the_results": {"notes": ["The free electrons' plasma energy is 3.29 eV (3.8 across c and 1.9 along c). The plasmon is given for light polarised across c, where the crystal conducts best. That polarisation's ε₁ first rises through zero at 0.98 eV, but with an ε₂ of 11 that is too damped to count as a plasmon. The lowest zero that is sharp, or has little loss, is the plasmon at 12.05 eV.", "Up to 8 eV, the mean ε₂ of the transitions between bands has a local peak of 24 at 1.7 eV. For light polarised across c, the ε₂ of the transitions between bands is already over 1 at 0.3 eV, the lowest energy that is looked at, so no onset is given. A clear window, in which it stays under 1 just above the plasmon, is looked for only where the plasmon lies under 5 eV.", "At 633 nm, depending on the polarisation, it reflects 49% across c and 54% along c, a contrast of 4 points by the unrounded values.", "Between 0.5 and 5 eV, a small sphere of it in water absorbs with its most prominent peak at 0.95 eV, where its cross-section for each volume is 7.0 μm² per μm³ and ε is −1.9 + 11i for the polarisation that absorbs most. By 5 eV that cross-section has risen further, to 91. The sphere's plasmon needs ε₁ near −3.5 and a small ε₂.", "From 0.3 eV, the lowest energy that is looked at, to 0.97 eV, ε₁ is negative for one polarisation and positive for another. But to count as hyperbolic it has to be larger in size than ε₂ in both, and no such range is 0.05 eV wide. Within that stretch it comes nearest at 0.56 eV, where ε is −51 + 30i across c and 28 + 29i along c."]}, "run_times": {"this_property": ["r²SCAN single point with independent-particle optics (10 atoms, 256 k-points, 128-point k-mesh for the optics, 134 bands, k·p interpolation between the k-points): 1.7 min on 4 vCPUs (AMD EPYC)."]}}